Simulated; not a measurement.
{"title": "On Co(0001) with an adatom, one Co atom takes 1 acac", "sort": "ligands on a metal's adatom", "process": "A model of a step in thermal atomic layer etching. Materials and reagents are varied systematically, so this pair needn't be a known or workable etch.", "surface": "Co(0001) with an adatom. The reacting atom is the added Co. It starts with 3 Co as neighbours.", "notation": "Each energy is that of its equation's right side less the left, so it's negative where energy is released. What isn't in square brackets is a gas. acac is acetylacetonate.", "series": [{"series": "On metals with an adatom, a metal atom takes 1 acac", "what_changes": "the surface", "here": "Co(0001) with an adatom"}, {"series": "On Co(0001) with an adatom, one Co atom takes 1 of an anionic ligand", "what_changes": "the ligand", "here": "acac"}, {"series": "On Co(0001) with an adatom, one Co atom takes one acac after another", "what_changes": "their number", "here": 1}], "method": {"slab": "The slab was cut from the crystal at r²SCAN+rVV10's lattice, with 3 atomic layers, of which the lowest is held at the bulk's places. One further atom sits where the crystal would go on. For this record DFT relaxed all but the 25 held atoms of the slab's 76 (Co₇₆), in a periodic cell of 12.32 by 12.32 Å at 60° (1.31 nm²) that is 25 Å high.", "dft": "Plane-wave PAW DFT in our DFT code, with a cutoff of 570 eV (around which the plane waves fade out), a 3×3 mesh of k-points centred on Γ, Gaussian smearing of 0.1 eV and a dipole correction. Each gas is one molecule in a box, at the same cutoff. Structures were converged on r²SCAN+rVV10's own forces, to 0.03 eV/Å unless a doubt says otherwise, by our optimiser, in which a learned potential only chooses the next point. Each energy is then a single point with a search for lower electronic states, magnetic ones included. That search keeps the metal's magnetic order.", "search": "Each changed surface was searched with the potential PET-MAD-S 1.6, learned from r²SCAN without spin, with D3(BJ) added, in 144 relaxations from random starts, short hot dynamics and ligands placed anew. The lowest forms were then annealed and ranked again by a second learned potential, for further starts. Only forms in which every ligand is whole and bonded to the reacting atom, and no other metal atom has moved by over 1.6 Å, were counted. Each ligand also had to be no more than 0.3 Å further from the adatom than from the terrace. Molecules' shapes and spins were searched with the learned potential OrbMol-v2. DFT relaxed the lowest one or few of each, and its own lowest is given. A lower form may exist.", "crystal": "The bulk crystal is Co in the space group P6_3/mmc, relaxed in r²SCAN+rVV10, with a 22×22×12 mesh of k-points."}, "known_errors": ["This sort of step hasn't been checked against measurements on surfaces.", "A search with twice the effort and another seed led DFT to a form of one of the changed surfaces over 0.1 eV lower in 11 of 46 repeated cases (by up to 1.33 eV). Those repeats were made without any deeper search. On halides, slabs with 1.5 to 2.1 times the atoms changed 12 cases' energies by 0.076 eV on average (2.1% of their mean size), and by at most 0.22. VASP, on the same structures and where it found the same total moments, changed 26 cases' energies by 0.035 eV on average (1.3% of their mean size), and by at most 0.18. A finer k-mesh changed 24 cases' energies by 0.007 eV on average (0.2% of their mean size), and by at most 0.08.", "Molecules and crystals passed our check of the changes between like cases, against measured or tabulated enthalpies, which include the vibrations that these energies lack. r²SCAN+rVV10's mean errors, with their shares of the enthalpies' mean size, were 0.17 eV (5%) for 19 sublimations of halides, 0.10 eV (9%) for 13 gaseous dimers and adducts, 0.31 eV (33%) for 9 gas reactions that each exchange two to four F for Cl (half of it from InF₃ alone) and 0.33 eV (35%) for 4 reactions that form gaseous acetylacetonates. In the first two groups its values mostly lie above the enthalpies. On r²SCAN+rVV10's structures the four shares were 4, 8, 50 and 52% in HSE06-D3(BJ); 11, 10, 39 and 46% in rev-vdW-DF2; 43, 42, 41 and 53% in RPBE; 4, 5, 35 and 24% in ωB97M-V.", "Energies are electronic ones, extrapolated to no smearing, with no zero-point, thermal or entropy terms and no spin–orbit coupling. They hold for this slab and coverage, and the slab's size wasn't varied for this case.", "These are differences between minima. No barrier was calculated, nor any decomposition of the ligands, and each gas is the one written molecule, though some would condense or form larger ones."], "values": [{"quantity": "energy to take up the last ligand from its acid", "definition": "[the starting surface] + Hacac → [the surface with 1 acac on its Co atom] + 0.5 H₂", "eV": {"r²SCAN+rVV10": -1.94, "rev-vdW-DF2": -1.34, "RPBE": -0.54}}, {"quantity": "energy for the atom to leave with its ligands", "definition": "[the surface with 1 acac on its Co atom] → [the surface without its Co atom] + Co(acac)", "eV": {"r²SCAN+rVV10": 3.97, "rev-vdW-DF2": 3.42, "RPBE": 2.37}, "agreement": "The 2 methods with dispersion agree on the sign, and span 0.55 eV, or 14% of r²SCAN+rVV10's value. RPBE, without dispersion, has the same sign as r²SCAN+rVV10."}, {"quantity": "energy of the whole removal from this site", "definition": "[the starting surface] + Hacac → [the surface without its Co atom] + Co(acac) + 0.5 H₂", "eV": {"r²SCAN+rVV10": 2.04, "rev-vdW-DF2": 2.08, "RPBE": 1.82}, "agreement": "The 2 methods with dispersion agree on the sign, and span 0.04 eV, or 2% of r²SCAN+rVV10's value. RPBE, without dispersion, has the same sign as r²SCAN+rVV10."}, {"quantity": "energy of the whole removal from the bulk crystal", "definition": "[one Co atom's share of the bulk crystal] + Hacac → Co(acac) + 0.5 H₂", "eV": {"r²SCAN+rVV10": 2.89, "rev-vdW-DF2": 3.15, "RPBE": 2.67}, "agreement": "The 2 methods with dispersion agree on the sign, and span 0.26 eV, or 9% of r²SCAN+rVV10's value. RPBE, without dispersion, has the same sign as r²SCAN+rVV10."}], "notes": ["In the search for the surface with 1 acac on its Co atom, the learned potential met a form 0.67 eV below its own lowest, in which a ligand broke up or bonded to another atom than a metal's, and which DFT didn't calculate. That form was passed over, so the state may be metastable.", "rev-vdW-DF2's values are less sure, since the program warned of Co(acac) (changed orbitals)."], "states": {"about": "All of these are r²SCAN+rVV10's, unless a key names another method. An atom's number is its place in the cell, and a bonded neighbour is any atom within about 1.3 times the sum of the covalent radii. Atoms' moments are Hirshfeld's. Where a molecule has no bound empty level, its LUMO is a state of its box. A d band's centre is taken from 10 eV below the Fermi level to 5 eV above. The dipole is the whole cell's, and is positive where its positive end is on top. Numbers differ from state to state. Positions are those of the reacting atom, its ligands and their bonded neighbours, or of the atoms around a vacancy, with the vacuum along +z.", "each": [{"state": "the starting surface", "formula": "Co₇₆", "bonded_neighbours_Å": {"Co76": "Co69 2.24, Co68 2.25, Co64 2.25"}, "bonds_that_tie_it_to_the_surface_Å": {"Co76": [2.24, 2.25, 2.25]}, "bader_charges_e": {"Co76": 0.11}, "moments_muB": {"cell": 134.24, "Co76": 2.3}, "work_function_eV": 4.73, "d_band_centres_from_the_fermi_level_eV": {"Co76": -2.08}, "cell's_moment_by_method_muB": {"r²SCAN+rVV10": 134.2, "rev-vdW-DF2": 128.9, "RPBE": 128.9}, "dipole_e_Å": 0.25, "positions_Å": "Co64 9.86 4.18 9.93; Co68 8.59 6.41 9.95; Co69 11.16 6.42 9.93; Co76 9.89 5.67 11.62"}, {"state": "the surface with 1 acac on its Co atom", "formula": "Co₇₆C₅H₇O₂", "other_starts_relaxed_by_dft_lie_higher_by_eV": [0.17, 0.18, 0.18], "bonded_neighbours_Å": {"Co76": "O83 1.89, O77 2.06, Co64 2.32, Co65 2.35, Co69 2.36"}, "bonds_that_tie_it_to_the_surface_Å": {"Co76": [2.32, 2.35, 2.36]}, "ligands'_bonds_to_metal_atoms_Å": ["acac: O77–Co70 2.06, O77–Co76 2.06, O83–Co76 1.89"], "rise_from_its_starting_place_Å": 0.09, "bader_charges_e": {"Co76": 0.63, "O77": -1.24, "O83": -1.21, "sum over the ligands": -0.68}, "moments_muB": {"cell": 134.03, "Co76": 2.29, "O77": 0.08, "O83": 0.08}, "work_function_eV": 3.95, "d_band_centres_from_the_fermi_level_eV": {"Co76": -2.13}, "cell's_moment_by_method_muB": {"r²SCAN+rVV10": 134.0, "rev-vdW-DF2": 129.3, "RPBE": 129.5}, "dipole_e_Å": 0.81, "positions_Å": "Co64 9.82 4.23 9.98; Co65 12.34 4.19 9.86; Co69 11.05 6.44 9.86; Co70 13.55 6.39 10.22; Co76 11.15 4.99 11.72; O77 12.90 6.00 12.13; C78 13.37 6.27 13.31; C79 14.66 7.01 13.36; C80 12.72 5.89 14.48; C81 11.50 5.19 14.56; C82 10.92 4.86 15.90; O83 10.81 4.80 13.56; H84 14.99 7.19 14.38; H85 14.55 7.96 12.83; H86 15.43 6.44 12.82; H87 13.19 6.16 15.41; H88 9.93 5.31 15.98; H89 11.54 5.21 16.72; H90 10.79 3.78 15.97"}, {"state": "Hacac", "formula": "C₅H₈O₂", "bonded_neighbours_Å": {"H1": "O8 1.03"}, "bader_charges_e": {"H1": 0.65, "O8": -1.2}}, {"state": "H₂", "formula": "H₂", "bonded_neighbours_Å": {"H1": "H2 0.74"}, "bader_charges_e": {"H1": 0.0, "H2": 0.0}}, {"state": "the surface without its Co atom", "formula": "Co₇₅", "moments_muB": {"cell": 129.37}, "work_function_eV": 5.03, "dipole_e_Å": -0.01}, {"state": "Co(acac)", "formula": "CoC₅H₇O₂", "other_starts_relaxed_by_dft_lie_higher_by_eV": [0.0, 0.3], "bonded_neighbours_Å": {"Co1": "O2 1.83, O8 1.83"}, "bader_charges_e": {"Co1": 0.8, "O2": -1.2, "O8": -1.2}, "moments_muB": {"molecule": 2.0, "Co1": 1.98}, "homo_lumo_gap_eV": {"r²SCAN+rVV10": 1.84}, "positions_Å": "Co1 10.74 10.48 8.67; O2 10.66 8.64 8.63; C3 9.48 8.23 8.31; C4 9.33 6.73 8.29; C5 8.37 9.03 7.99; C6 8.23 10.44 7.97; C7 6.90 11.04 7.63; O8 9.16 11.30 8.22; H9 8.32 6.42 8.04; H10 9.60 6.33 9.27; H11 10.03 6.31 7.57; H12 7.47 8.49 7.75; H13 6.57 11.68 8.45; H14 6.14 10.29 7.44; H15 7.01 11.68 6.75"}]}, "run_times": ["r²SCAN+rVV10 relaxation in our DFT code, with the learned potential PET-OMat choosing the steps, 2 runs (75 to 76 atoms): 1,879 to 3,106 s each on 32 vCPUs (AMD EPYC, Intel Xeon).", "r²SCAN+rVV10 single point in our DFT code, with a search for lower electronic states, 6 runs (75 to 90 atoms): 562 to 1,497 s each on 32 vCPUs (AMD EPYC, Intel Xeon).", "rev-vdW-DF2 single point in our DFT code, with a search for lower electronic states, 3 runs (75 to 90 atoms): 205 to 453 s each on 32 vCPUs (AMD EPYC, Intel Xeon).", "RPBE single point in our DFT code, with a search for lower electronic states, 3 runs (75 to 90 atoms): 283 to 359 s each on 32 vCPUs (Intel Xeon).", "search for low forms with the learned potential PET-MAD and D3(BJ), 2 runs (75 to 90 atoms): 1,083 to 2,118 s each on 16 vCPUs (AMD EPYC).", "r²SCAN+rVV10 relaxation in our DFT code, with the learned potential PET-MAD choosing the steps, 4 runs (90 atoms): 1,884 to 2,304 s each on 32 vCPUs (AMD EPYC, Intel Xeon).", "anneals by molecular dynamics, and relaxations with a learned potential, and not DFT, 2 runs (75 to 90 atoms): 81 to 109 s each on one shared H100.", "search for a molecule's low forms with the learned potential OrbMol-v2, 3 runs (2 to 15 atoms): 16 to 185 s each on 8 vCPUs (AMD EPYC).", "r²SCAN+rVV10 relaxation of a molecule in our DFT code, with the learned potential OrbMol-v2 choosing the steps, 5 runs (2 to 15 atoms): 10 to 2,377 s each on 16 vCPUs (AMD EPYC, Intel Xeon).", "r²SCAN+rVV10 single point of a molecule in our DFT code, with a search for lower electronic states, 3 runs (2 to 15 atoms): 37 to 399 s each on 8 vCPUs (AMD EPYC).", "rev-vdW-DF2 single point of a molecule in our DFT code, with a search for lower electronic states, 2 runs (2 to 15 atoms): 16 to 30 s each on 8 vCPUs (AMD EPYC).", "RPBE single point of a molecule in our DFT code, with a search for lower electronic states, 2 runs (2 to 15 atoms): 8 to 18 s each on 8 vCPUs (AMD EPYC).", "r²SCAN+rVV10 single point of a molecule in our DFT code, with a search for lower electronic states, 2 runs (15 atoms): 182 to 299 s each on 16 vCPUs (AMD EPYC, Intel Xeon).", "rev-vdW-DF2 single point of a molecule in our DFT code, with a search for lower electronic states (15 atoms): 192 s on 16 vCPUs (Intel Xeon).", "RPBE single point of a molecule in our DFT code, with a search for lower electronic states (15 atoms): 37 s on 16 vCPUs (AMD EPYC).", "r²SCAN+rVV10 single point of the bulk crystal in our DFT code, with a search for lower electronic states (2 atoms): 6 s on 16 vCPUs (AMD EPYC).", "rev-vdW-DF2 single point of the bulk crystal in our DFT code, with a search for lower electronic states (2 atoms): 6 s on 16 vCPUs (AMD EPYC).", "RPBE single point of the bulk crystal in our DFT code, with a search for lower electronic states (2 atoms): 4 s on 16 vCPUs (AMD EPYC)."]}